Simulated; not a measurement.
{"formula": "BaPdSn2Ge", "space_group": "I4mm", "property": "Mössbauer parameters", "of": {"nucleus": "119Sn"}, "method": {"name": "r²SCAN", "program": "dft", "known_error": "In our tests its isomer shifts missed 27 measured ones by 0.12 mm/s on average, and its splittings were typically a quarter off, and too large for tin(II)."}, "notes": ["The parameters are for atoms at rest. Velocities are for the γ ray of 23.87 keV. The splitting has the sign of eQVzz, for the excited level's tabulated quadrupole moment Q of −132 mb (Stone, IAEA, INDC(NDS)-0833, 2021).", "The isomer shift is against CaSnO₃ or SnO₂, from the density at the nucleus by a straight line that is fitted to the measured shifts of 27 sites. How well it ranks similar crystals hasn't been tested.", "Spin–orbit coupling is left out, which can move the gradients at and beside Sn. In our tests it moved some heavy elements' by next to nothing, and Bi's in Bi₂Se₃ by over half."], "values": {"sites": {"Sn": {"isomer_shift_mm_per_s": 2.25, "quadrupole_splitting_mm_per_s": -1.49, "Vzz_1e21_V_per_m2": 17.4, "asymmetry": 0.43, "Vzz_axis": "at right angles to c"}}}, "structure": {"cell": {"a": 4.791, "c": 11.015}, "sites": [["Ba", "2a", 0, 0, 0], ["Pd", "2a", 0, 0, 0.3596], ["Sn", "4b", 0, 0.5, 0.2452], ["Ge", "2a", 0, 0, 0.5878]], "relaxed_in": "r²SCAN", "starting_structure": "a calculated one from the Open Quantum Materials Database"}, "ground_state": {"method": "r²SCAN", "program": "dft", "energy_above_hull_meV_per_atom": 2, "magnetic_order": "none"}, "notes_on_the_results": {"notes": ["By Löwdin's projections, Sn's valence shell holds 1.45 s and 2.52 p electrons, of which the p orbital along the axis of Vzz holds 0.70 electrons, and the two across it 0.91 each on average. These counts move charge from anions to cations, so they compare only between sites with like neighbours, and to about 0.03 electron. In our tests such counts followed large changes of a gradient, but not always those of about 10%. In a few test crystals an s electron was worth about +3.6 mm/s of shift, and a p electron −0.4."]}, "run_times": {"this_property": ["r²SCAN single point with electric field gradients, 2 runs (5 atoms): 28 s (1,600 k-points) and 50 s (3,200 k-points) on 4 vCPUs (AMD EPYC).", "r²SCAN single point (5 atoms, 864 k-points): 28 s on 4 vCPUs (AMD EPYC).", "Together these used 7.1 vCPU-minutes."]}}